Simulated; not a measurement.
{"formula": "Al2SnOCl6", "space_group": "P2_1/c", "property": "effective masses", "method": {"name": "r²SCAN+rVV10 without spin–orbit coupling or phonons, as the bare bands' conductivity masses, averaged over each edge's carriers at 300 K", "program": "The DFT code and BoltzTraP2 26.3.1"}, "notes": ["A carrier's mass is the harmonic mean over directions.", "The distance to the next band is the least at one k-point, among the states within 0.1 eV of the edge.", "A density-of-states mass gives the effective density of states at 300 K, and can lie under the conductivity mass where a band isn't parabolic.", "Spin–orbit coupling on its heavy atoms can change the masses markedly.", "Values are capped at 50 mₑ. A heavier mass is only rough, and the interpolation's noise can make it far too light.", "Coordinates of k are in the reciprocal axes of the conventional cell.", "The remaining notes are on the crystal's structure and ground state.", "The gap of a halide in r²SCAN+rVV10 is typically 25 to 35% too narrow, by our tests.", "With spin–orbit coupling a gap in r²SCAN+rVV10 is usually too narrow, so it needn't be nearer the real one than the gap without."], "caution": "Some of these results are doubtful; see the notes after them.", "values": {"electron_mass_mₑ": 4.2, "electron_masses_by_direction_mₑ": {"along b": 3.4, "at 5° from a": 3.5, "at 5° from the normal to the ab plane": 7.7}, "electron_density_of_states_mass_mₑ": 5.7, "effective_density_of_conduction_states_at_300_K_per_cm3": 3.5e+20, "conduction_bottom_at": "zone-boundary point k = (0, 0.5, 0.5)", "distance_to_the_next_conduction_band_eV": 0.0, "hole_mass_mₑ": 22, "hole_masses_by_direction_mₑ": {"at 8° from c": 15, "along b": 17, "at 8° from the normal to the bc plane": "over 50"}, "hole_density_of_states_mass_mₑ": 13, "effective_density_of_valence_states_at_300_K_per_cm3": 1.1e+21, "valence_top_at": "near k = (0.25, 0, −0.05)", "distance_to_the_next_valence_band_eV": 0.0}, "structure": {"cell": {"a": 9.337, "b": 12.003, "c": 12.432, "beta": 132.04}, "sites": [["Al", "4e", 0.0511, 0.0112, 0.1272], ["Al", "4e", 0.3649, 0.6163, 0.6313], ["Sn", "4e", 0.2279, 0.5219, 0.0191], ["O", "4e", 0.1415, 0.558, 0.5551], ["Cl", "4e", 0.0047, 0.1396, 0.4747], ["Cl", "4e", 0.0608, 0.0908, 0.8037], ["Cl", "4e", 0.2545, 0.1257, 0.2907], ["Cl", "4e", 0.3016, 0.7246, 0.47], ["Cl", "4e", 0.4398, 0.5161, 0.3192], ["Cl", "4e", 0.4953, 0.6869, 0.8358]], "relaxed_in": "r²SCAN+rVV10", "starting_structure": "a measured one from the Crystallography Open Database"}, "ground_state": {"method": "r²SCAN+rVV10", "program": "dft", "energy_above_hull_meV_per_atom": 12, "magnetic_order": "none"}, "notes_on_the_results": {"notes": ["Two bands meet at the conduction bottom, to within 5 meV.", "Holes, whose edge lies at a point near k = (0.25, 0, −0.05): 15.0 mₑ at 8° from c, 17.1 along b and 73 at 8° from the normal to the bc plane, with a harmonic mean of 21.6. Their density-of-states mass, with all bands and valleys, is 12.6 mₑ. At the edge's own wavevector, the next band lies 0.07 eV lower. Among the states within 0.1 eV of the edge, that vertical distance falls to zero.", "The remaining notes are on the crystal's structure and ground state.", "The ground state's band edges weren't searched for again with spin–orbit coupling, so its gap with that may be too wide."], "on_the_method": {"known_error": "We have no test on bands as narrow as its electrons' and holes', whose masses depend strongly on the functional, and whose real carriers often hop as small polarons."}}, "run_times": {"this_property": ["r²SCAN+rVV10 single point with band energies, 6 runs (40 atoms, 8 k-points): from 11 s (bands at 1 k-point) to 2.3 min (bands at 320 k-points) on 16 vCPUs (AMD EPYC), summing to 7.0 min.", "BoltzTraP2, band interpolation and Boltzmann transport (40 atoms, 10 bands, 241 irreducible k-points): 3 s on 4 vCPUs (AMD EPYC).", "Together these used 1.9 vCPU-hours."]}}